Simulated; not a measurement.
{"formula": "BaPt2Zn2", "space_group": "I4/mmm", "property": "plasma frequency and Fermi velocity", "method": {"name": "r²SCAN", "program": "The DFT code and BoltzTraP2 26.3.1", "known_error": "In our tests on 28 metals, its plasma frequencies missed the measured ones by 13% in the median and were mostly too high, most of all in the magnets Fe and FeSn, at 1.7 and 2.6 times the measured."}, "notes": ["BoltzTraP2 interpolated the bands from 180 irreducible k-points. The sums over the Fermi surface are at 300 K, without spin–orbit coupling. The plasma frequency is Drude's, unscreened. All electrons are taken to have one mean free path λ, which isn't calculated. Correlations that make electrons heavier are left out."], "structure": {"cell": {"a": 4.357, "c": 11.008}, "sites": [["Ba", "2a", 0, 0, 0], ["Pt", "4e", 0, 0, 0.3763], ["Zn", "4d", 0, 0.5, 0.25]], "relaxed_in": "r²SCAN", "starting_structure": "a calculated one from the Open Quantum Materials Database"}, "values": {"plasma_frequency_eV": 4.23, "rms_fermi_velocity_1e5_m_per_s": 6.5, "resistivity_times_mean_free_path_1e-16_ohm_m2": 19.3, "lowest_plasma_frequency_eV": 3.85, "highest_plasma_frequency_eV": 4.4, "resistivity_times_mean_free_path_along_best_axis_1e-16_ohm_m2": 18.2, "resistivity_times_mean_free_path_along_worst_axis_1e-16_ohm_m2": 22.2}, "ground_state": {"method": "r²SCAN", "program": "dft", "energy_above_hull_meV_per_atom": 27, "magnetic_order": "none"}, "notes_on_the_results": {"notes": ["The plasma frequency is 4.40 eV in the ab plane and 3.85 along c, with a root mean square of 4.23. On their own k-mesh, these sums have 0.34 states per eV and atom at the Fermi level.", "The resistivity times λ is 18.2 × 10⁻¹⁶ Ω m² in the ab plane and 22.2 along c, with a harmonic mean of 19.3."]}, "run_times": {"this_property": ["r²SCAN single point with band energies, 3 runs (5 atoms, 512 k-points): from 14 s (bands at 89 k-points) to 26 s (bands at 320 k-points) on 4 vCPUs (AMD EPYC), summing to 57 s.", "BoltzTraP2, band interpolation and Boltzmann transport, 2 runs (5 atoms, 4 bands): 9 s (89 irreducible k-points) and 9 s (180 irreducible k-points) on 4 vCPUs (Intel Xeon).", "Together these used 5.0 vCPU-minutes."]}}